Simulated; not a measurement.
{"formula": "Cs3TaCl7", "space_group": "P4/mbm", "property": "orbital make-up of the electronic states", "method": {"name": "r²SCAN+rVV10, with Löwdin's projections of the states", "program": "our DFT code", "known_error": "In our tests on 61 crystals, our DFT code and VASP agreed within 0.05 eV on a centre and 1 point on a share nine times in ten, but another choice of orbitals often changes a share by 10 to 60% of itself, and typically moves a centre by 0.1 eV, or by 0.3 for an early metal's d and 0.7 for a metal's p."}, "notes": ["Our DFT code projects the states on free atoms' orbitals, made orthogonal by Löwdin's method, and our own script averages over energy, so counts and shares are approximate.", "A shell's centre is the mean energy of the middle 80% of its filled states, over all its element's atoms, and its marks are the means around their 10% and 90% points. Its count includes its share of the bonds, so a formally empty shell has one too.", "Energies are from the valence-band top, and states are counted down to −17 eV. A shell may have gaps between its marks, so its centre is a mean and needn't be a level. Weight in a distant band can pull a mark far out, and the centre too.", "The shares of the highest filled and the lowest empty state are means over any states that are degenerate with them. Those within 0.3 eV can differ, since a flatter band nearby can outweigh that state.", "The rest of the states lies in shells that aren't named, such as most elements' outer s, or in no orbital, as between the atoms. Most metals' empty p shells aren't projected on, so their neighbours' counts and shares take in part of that weight.", "The empty d shell of Cs isn't projected on, so the other atoms' shares take in part of that weight.", "These states are calculated without spin–orbit coupling, which would split Cs 5p and Ta 5d.", "The remaining notes are on the crystal's structure and ground state.", "Without a U, the gap in r²SCAN+rVV10 of a compound with moments on an open d shell can be several times too narrow.", "The magnetic orders were compared without spin–orbit coupling, which is strong on Ta, and can change which is lowest.", "r²SCAN+rVV10 can choose the wrong magnetic order, or give one to a crystal that really has none."], "caution": "The crystal's structure or ground state is in some doubt; see the notes after the results.", "values": {"filled_shells": {"Cs 5p": {"electrons_per_atom": 6.0, "centre_eV": -8.78, "lower_mark_eV": -9.0, "upper_mark_eV": -8.3}, "Ta 5d": {"electrons_per_atom": 3.4, "centre_eV": null, "lower_mark_eV": null, "upper_mark_eV": -0.1}, "Cl 3p": {"electrons_per_atom": 5.5, "centre_eV": -4.22, "lower_mark_eV": -6.0, "upper_mark_eV": -2.7}}, "shares_within_0.3_eV_of_the_valence_band_top_percent": {"Ta 5d": 70, "Cl 3p": 25, "the rest": 5}, "shares_within_0.3_eV_of_the_conduction_band_bottom_percent": {"Ta 5d": 74, "Cl 3p": 21, "the rest": 6}, "shares_of_the_highest_filled_state_percent": {"Ta 5d": 69, "Cl 3p": 28, "the rest": 3}, "shares_of_the_lowest_empty_state_percent": {"Ta 5d": 74, "Cl 3p": 18, "the rest": 8}, "other_spins_edge_below_the_valence_band_top_eV": 2.42, "other_spins_edge_above_the_conduction_band_bottom_eV": 0.4, "top_and_bottom_have_opposite_spins": false}, "structure": {"cell": {"a": 10.021, "c": 7.133}, "sites": [["Cs", "2a", 0, 0, 0], ["Cs", "4h", 0.1775, 0.6775, 0.5], ["Ta", "2d", 0, 0.5, 0], ["Cl", "2b", 0, 0, 0.5], ["Cl", "4g", 0.1708, 0.6708, 0], ["Cl", "8k", 0.3801, 0.8801, 0.2375]], "relaxed_in": "r²SCAN+rVV10", "starting_structure": "a calculated one from the Alexandria database"}, "ground_state": {"method": "r²SCAN+rVV10", "program": "our DFT code", "energy_above_hull_meV_per_atom": 36, "magnetic_order": "ferromagnetic", "kind_of_order_is_decided_in_this_method": false}, "notes_on_the_results": {"notes": ["Part of Ta 5d lies far down, among the s bands, which pull its lower mark down to −12.7 eV, and can pull its centre too, which comes out at −5.08 eV, so neither is given as a value.", "The highest energy at which Cs 5p holds most of the states is −8.53 eV, and the next band begins 1.75 eV above that.", "The remaining notes are on the crystal's structure and ground state.", "The magnetic order is undecided, since the lowest states are too close to rank with confidence. The spins lie 7.1 Å or more apart and hardly couple, so they would be paramagnetic at all but the lowest temperatures.", "The gap depends on the order: in r²SCAN+rVV10 and on the same k-points, another state, with opposed spins and no net moment, has a gap that is 0.13 eV wider."]}, "run_times": {"this_property": ["Our DFT code, r²SCAN+rVV10 single point with density of states (22 atoms, 36 k-points, 288-point k-mesh for the density of states, spin-polarised): 2.5 min on 16 vCPUs (Intel Xeon)."]}}